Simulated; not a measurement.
{"property": "adsorption energy", "adsorbate": "TiCl4", "adsorbate_name": "titanium tetrachloride", "adsorbate_formula": "Cl4Ti", "surface": "bare Re(0001)", "series": ["Adsorption of the compounds MCl4 on bare Re(0001), changing the central atom M", "Adsorption of TiCl4 on the close-packed faces of bare metals, changing the metal"], "definition": "The energy of the slab with one adsorbate, less those of the relaxed clean slab and the free adsorbate, so that a negative one means binding. It has no zero-point, thermal or spin–orbit term.", "method": "Plane-wave PAW DFT, with a dipole correction and Gaussian smearing of 0.2 eV, extrapolated to none. r²SCAN+rVV10 relaxed the slabs at a cutoff of 570 eV with a shifted 2×2 mesh, and their energies are single points with a Γ-centred 3×3 mesh. rev-vdW-DF2 and vdW-DF2 each relaxed the lowest structure and its references again, with no search of its own (so a looser form may be lower in it) and with the slab scaled to its own lattice, at 510 eV (570 for vdW-DF2). The free adsorbate is in a box, at Γ with 0.01 eV of smearing. The DFT code's cutoffs are the middle of a smooth edge, and its single points have its search for lower electronic states. The slab's runs have no spin, and that with the adsorbate was tested for a magnetic state.", "slab": "The slab was cut from the bulk crystal, with 4 atomic layers. The lowest 2 are held at the bulk's places. Its cell has 64 Re, and one adsorbate on one side, which is 0.95 per nm².", "search": "The learned potential PET-MAD with D3 and another learned potential proposed poses from 208 starts and 48 further moves. DFT took a few steps in 10 trials, and went on to relax 4. The search was for the whole molecule, and didn't look for its reactions, whose products may lie much lower. Starts were put in contact, so a barrier may lie between the gas and a structure here.", "known_errors": "Against 16 measured energies of NH₃ and small organic molecules on Cu, Ag, Au and Pt, r²SCAN+rVV10 failed our check. It missed them by 0.22 eV on average (31% of their mean), always binding too strongly, and changes between like cases by 0.22 eV (42%). The other methods' errors in the energies were 11% in rev-vdW-DF2, 34% in vdW-DF2 and 55% in RPBE (4 cases). None of those adsorbates had Cl or Ti. Against the RPA on its own structures, on Cu, Ru, Mo and TiN, r²SCAN+rVV10 bound molecules more strongly by 0.42 eV on average (44%, in 38 cases), and atoms and radicals by 0.45 eV (12%, in 17). rev-vdW-DF2 did so by 21% and 13%. In 70 random cases, two searches that were at least as thorough as this one differed by over 0.05 eV in five (by up to 1.2 eV, or about 50%), and in a sixth only one of them found a minimum with the molecule whole. So a lower structure is missed in a few per cent or more. In 25 cases, 1.3 to 2 times the area moved the energy by 0.02 eV on average (1%), and 0.19 at most. On ten metallic faces two more held layers moved CO's and O's energies by 0.06 eV on average (2%), and by 0.13 at most.", "adsorption_energy_eV": {"r²SCAN+rVV10": -3.16, "rev-vdW-DF2": -2.75, "vdW-DF2": -1.38}, "agreement": "The 3 functionals agree on the sign. They span 1.78 eV, or 56% of r²SCAN+rVV10's value.", "log10_of_the_desorption_rate_per_s": {"about": "Only an estimate, which takes the binding energy for the barrier. Its prefactor of 1e16 per second is assumed, and could be off by two or three powers of ten. Each 0.1 eV of error in the energy is about another, and r²SCAN+rVV10 mostly binds too strongly, so the true rate is probably higher, and may lie outside the range. A reaction may come first.", "150 °C": {"r²SCAN+rVV10": -22, "range_over_the_functionals": [-22, 0]}, "300 °C": {"r²SCAN+rVV10": -12, "range_over_the_functionals": [-12, 4]}}, "in_r²SCAN+rVV10": {"geometry": {"about": "A bond here is a distance within 0.4 Å of the sum of two covalent radii, or 0.3 Å with H.", "binding": "Its Ti is bonded to 4 Re of the surface; 2 of its Cl are each bonded to 1 Re of the surface; 2 of its Cl are each bonded to 2 Re of the surface.", "bonds_to_the_surface": {"adsorbate Ti (which had bonds to 4 Cl) to surface Re": {"ang": [2.56, 2.56, 3.09, 3.22], "bond_index_ICOBI": [0.7, 0.7, 0.2, 0.16]}, "adsorbate Cl (which had bonds to 1 Ti) to surface Re": {"ang": [2.54, 2.54, 2.54, 2.55, 2.91, 2.91], "bond_index_ICOBI": [0.3, 0.26, 0.26, 0.29, 0.11, 0.1]}}, "height_of_its_lowest_Ti_over_the_outermost_Re_ang": 2.15, "its_most_changed_bonds_free_and_adsorbed_ang": {"Ti–Cl": [[2.172, 2.454], [2.172, 2.454], [2.172, 2.379], [2.172, 2.376]]}, "largest_move_in_the_slab_but_for_H_ang": {"Re": 0.12}, "shortest_distance_to_its_periodic_images_ang": 6.12}, "parts_of_the_energy_eV": {"straining_the_slab": 0.27, "straining_the_adsorbate": 3.29, "between_its_periodic_images_without_the_slab": 0.0, "joining_the_two_in_those_shapes": -6.72}, "rVV10's_term_within_the_whole_eV": -0.85, "bader_charges_e": {"net_on_the_adsorbate's_atoms": -0.82, "at_its_closest_bonds_before_and_after": {"adsorbate Ti (which had bonds to 4 Cl)": [2.03, 1.61], "adsorbate Cl (which had bonds to 1 Ti)": [-0.51, -0.62], "surface Re": [-0.08, -0.08]}}, "dipole_of_the_free_adsorbate_debye": 0.0, "work_function_clean_and_covered_eV": [5.11, 4.82], "d_band_centre_of_the_clean_site_from_the_fermi_level_eV": {"Re": -0.39}, "vibrations": {"about": "Harmonic and unscaled. The slab is fixed but for atoms bonded to the adsorbate (unless 6.5 or more times as heavy as their partner), so some modes are partly the slab's. The zero-point change is with all of it fixed. The adsorbed list has only modes with over 12% of their kinetic energy on the adsorbate. Modes against the surface are rough, and those under 100 cm⁻¹ aren't listed.", "free_per_cm": [505, 502, 502, 384, 133, 133, 133, 113, 113], "adsorbed_per_cm": [334, 294, 290, 257, 241, 195, 188, 185, 179, 171, 161, 149, 144, 138, 137, 134, 128, 125, 116, 115, 111, 107], "change_of_zero_point_energy_on_adsorption_eV": 0.0}, "other_relaxed_structures": [{"binding": "It is split into Cl2Ti (bonded to the surface's Re) and 2 × Cl (bonded to the surface's Re). Within the adsorbate 2 Ti–Cl bonds opened.", "energy_from_the_same_zero_eV": -3.04}], "structure": {"about": "In Å, from the slab's nearest atom, with z along the outward normal.", "cell_ang": [[11.006, 0.0, 0.0], [-5.503, 9.532, 0.0], [0.0, 0.0, 28.0]], "adsorbate": ["Ti 2.01 -1.16 2.04", "Cl 0.00 0.00 2.54", "Cl 4.03 -2.32 2.53", "Cl 3.23 0.96 2.25", "Cl 0.80 -3.28 2.25"], "nearest_atoms_of_the_slab": ["Re 0.00 0.00 0.00", "Re 2.78 0.05 -0.09", "Re 1.35 -2.44 -0.09", "Re 4.16 -2.40 -0.02", "Re 4.16 2.38 -0.12", "Re 0.02 -4.79 -0.12", "Re 1.39 2.40 -0.15", "Re -1.39 -2.40 -0.15", "Re 2.78 -4.79 -0.16", "Re 5.54 -0.02 -0.16", "Re -2.74 -0.01 -0.13", "Re -1.36 2.37 -0.13"]}}, "as_the_other_functionals_relaxed_it": {"rev-vdW-DF2": {"lattice_longer_by_percent": 0.5, "binding": "Its Ti is bonded to 4 Re of the surface; 4 of its Cl are each bonded to 1 Re of the surface.", "bond_from_its_Ti_to_Re_ang": 2.58}, "vdW-DF2": {"lattice_longer_by_percent": 3.0, "binding": "Its Ti is bonded to 4 Re of the surface; 4 of its Cl are each bonded to 1 Re of the surface.", "bond_from_its_Ti_to_Re_ang": 2.68}}, "orbital_levels_from_the_vacuum_eV": {"about": "An empty level within 1.2 eV of the vacuum is left out.", "r²SCAN+rVV10": {"free_adsorbate": {"highest_filled": -8.6, "lowest_empty": -4.53}}}, "runs_below": "They are those on the slab with its adsorbate, and any that ran out of memory. The references' had like inputs, and are left out with their warnings. The first steps were stopped after six on purpose, which the DFT code can call a failure.", "run_times": ["relaxations with a learned potential, and not DFT (69 atoms): 23 s on one shared H100.", "search for poses with the learned potential PET-MAD-S 1.6.0 and D3 (69 atoms): 714 s on 16 vCPUs (Intel Xeon).", "r²SCAN+rVV10 first steps from several poses in the DFT code, 3 runs (69 atoms): 321 to 762 s each on 8 vCPUs (AMD EPYC).", "r²SCAN+rVV10 relaxation, 3 runs (69 atoms): 106 to 230 s each on 8 vCPUs (AMD EPYC).", "r²SCAN+rVV10 forces at displaced structures, for vibrations, in the DFT code (69 atoms): 4,301 s on 8 vCPUs (AMD EPYC).", "r²SCAN+rVV10 single point (69 atoms): 1,162 s on 16 vCPUs (Intel Xeon).", "r²SCAN+rVV10 single point (69 atoms): 276 s on 8 vCPUs (AMD EPYC).", "rev-vdW-DF2 relaxation (69 atoms): 120 s on 8 vCPUs (AMD EPYC).", "rev-vdW-DF2 single point (69 atoms): 62 s on 8 vCPUs (AMD EPYC).", "vdW-DF2 relaxation (69 atoms): 164 s on 8 vCPUs (AMD EPYC).", "vdW-DF2 single point (69 atoms): 76 s on 8 vCPUs (AMD EPYC)."]}